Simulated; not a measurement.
{"formula": "BaZnOTe", "space_group": "P6_3mc", "property": "lattice thermal conductivity", "of": {"temperature_K": 300}, "method": {"name": "the phonons' Boltzmann equation with three-phonon, four-phonon and isotope scattering, and wave-like tunnelling between branches, on forces from r²SCAN+rVV10", "program": "The DFT code, phono3py 4.13 and FourPhonon 1.3, with our own scripts for the force constants", "known_error": "In our test of r²SCAN near 300 K on 44 crystals that are bonded in three dimensions, it lay typically 13% above single crystals' measured values and 50% above polycrystals', and one in ten was off by a factor of 2."}, "notes": ["The crystal is taken as perfectly ordered, and any mixing of its elements on one kind of site, as in a solid solution, would usually lower the conductivity, and greatly if their masses differ widely.", "The conductivity is a mean over directions, for the perfect lattice as it is at 0 K, whether or not that survives to this temperature.", "The force constants were fitted to the forces in 108 randomly displaced supercells, with Born charges found by perturbation theory with r²SCAN.", "The strongest bonds set the cubic forces' share, which says little of a loosely held atom.", "The carriers' medians are weighted by the heat that each mode carries, and that of the free path needn't be the product of the other two. These medians follow whichever modes still carry the heat, so more scattering can raise them.", "The carriers' speed along a direction is only its part that way, and the figures that name no direction are of the mean.", "Branches are counted from the lowest at each wavevector.", "The phonons' mesh has 1,445 wavevectors, and a listed mode's share of the heat is that of all its equivalent wavevectors together. The modes nearest Γ also stand for the longer waves that the mesh misses, so their shares, and those of the lowest frequencies, depend on the mesh.", "Tunnelling between branches is in the conductivity, and is left out of the shares of the heat and of the medians.", "The grains' walls are taken to scatter every phonon. The values by axis within one grain include tunnelling.", "Wavevectors q are in the reciprocal axes of the conventional cell.", "The values leave out spin–orbit coupling.", "The remaining notes are on the crystal's structure and ground state.", "The gap in r²SCAN+rVV10 is typically 20 to 30% too narrow, by our tests.", "With spin–orbit coupling a gap in r²SCAN+rVV10 is usually too narrow, so it needn't be nearer the real one than the gap without."], "caution": "Some of these results are doubtful; see the notes after them.", "structure": {"cell": {"a": 4.302, "c": 12.691}, "sites": [["Ba", "2b", "1/3", "2/3", 0], ["Zn", "2a", 0, 0, 0.2037], ["O", "2a", 0, 0, 0.0549], ["Te", "2b", "1/3", "2/3", 0.285]], "relaxed_in": "r²SCAN+rVV10", "starting_structure": "a calculated one, made by putting other elements into a structure from the Materials Project or the Crystallography Open Database and relaxing it with the learned potential PET-OMat"}, "values": {"conductivity_W_per_m_K": 4.9, "conductivity_by_axis_W_per_m_K": {"a": 6.0, "b": 6.0, "c": 2.7}, "isotopically_pure_conductivity_W_per_m_K": 4.9, "conductivity_in_100_nm_grains_W_per_m_K": 3.2, "conductivity_by_axis_within_one_100_nm_grain_W_per_m_K": {"a": 3.8, "b": 3.8, "c": 1.9}, "frequency_below_which_heat_is_carried_in_100_nm_grains_cm-1": {"50%": 56, "90%": 113}, "percent_of_heat_by_the_lowest_three_branches_in_100_nm_grains": 50, "lattice_thermal_diffusivity_mm2_per_s": 3.3, "isochoric_heat_capacity_MJ_per_m3_K": 1.5, "heat_carriers": {"median_free_path_nm": 29, "median_speed_km_per_s": 1.7, "median_lifetime_ps": 16, "percent_of_heat_capacity_that_carries_half_the_heat": 3.0}, "heat_carriers_along_the_best_direction": {"median_speed_km_per_s": 1.4, "median_lifetime_ps": 16, "percent_of_heat_capacity_that_carries_half_the_heat": 1.7}, "heat_carriers_along_the_worst_direction": {"median_speed_km_per_s": 1.3, "median_lifetime_ps": 15, "percent_of_heat_capacity_that_carries_half_the_heat": 1.1}, "frequency_below_which_heat_is_carried_cm-1": {"50%": 46, "90%": 101}, "percent_of_heat_by_frequency_cm-1": {"0 to 20": 15, "20 to 40": 25, "40 to 60": 28, "60 to 80": 15, "80 to 100": 7, "100 to 120": 5, "120 to 140": 1, "over 140": 4}, "percent_of_heat_by_branch": {"1": 28, "2": 14, "3": 20, "4": 8, "5": 7, "6": 4, "7 to 24": 18}, "modes_that_carry_the_most_heat": [{"branch": 1, "at": "q = (1/17, 0, 0)", "equivalent_wavevectors": 6, "frequency_cm-1": 10, "speed_km_per_s": 1.9, "lifetime_ps": 670, "percent_of_heat": 7.2}, {"branch": 3, "at": "q = (1/17, 0, 0)", "equivalent_wavevectors": 6, "frequency_cm-1": 21, "speed_km_per_s": 4.0, "lifetime_ps": 150, "percent_of_heat": 7.1}, {"branch": 3, "at": "q = (1/17, 0, 1/5)", "equivalent_wavevectors": 12, "frequency_cm-1": 28, "speed_km_per_s": 3.7, "lifetime_ps": 24, "percent_of_heat": 1.9}, {"branch": 2, "at": "q = (1/17, 0, 1/5)", "equivalent_wavevectors": 12, "frequency_cm-1": 16, "speed_km_per_s": 2.1, "lifetime_ps": 68, "percent_of_heat": 1.6}, {"branch": 3, "at": "q = (1/17, 1/17, 0)", "equivalent_wavevectors": 6, "frequency_cm-1": 36, "speed_km_per_s": 3.5, "lifetime_ps": 51, "percent_of_heat": 1.5}, {"branch": 3, "at": "q = (2/17, 0, 0)", "equivalent_wavevectors": 6, "frequency_cm-1": 42, "speed_km_per_s": 3.8, "lifetime_ps": 43, "percent_of_heat": 1.3}, {"branch": 4, "at": "q = (2/17, 0, 1/5)", "equivalent_wavevectors": 12, "frequency_cm-1": 45, "speed_km_per_s": 3.6, "lifetime_ps": 23, "percent_of_heat": 1.3}, {"branch": 5, "at": "q = (2/17, 1/17, 1/5)", "equivalent_wavevectors": 24, "frequency_cm-1": 56, "speed_km_per_s": 3.1, "lifetime_ps": 16, "percent_of_heat": 1.2}], "heat_capacity_weighted_anharmonic_linewidth_percent_of_frequency": 1.7, "cubic_forces_at_classical_thermal_displacements_percent_of_harmonic": 23, "four_phonon_percent_of_heat_carrying_phonons_scattering": 9, "tunnelling_percent_of_conductivity": 1}, "ground_state": {"method": "r²SCAN+rVV10", "program": "dft", "energy_above_hull_meV_per_atom": 34, "magnetic_order": "none"}, "notes_on_the_results": {"notes": ["The conductivity would be 12% higher without four-phonon scattering, and 5% lower in the relaxation-time approximation.", "Our own correction for the longest sound waves, which phono3py's mesh samples poorly, gives 9% of the conductivity.", "By the fitted force constants, the lowest optical mode at Γ is 42 cm⁻¹, moving the atoms mostly perpendicular to c, with 37% of its kinetic energy on Te, 35% on Ba and 24% on Zn; and the lowest mode of the waves that double the cell, at A, is 27 cm⁻¹, moving the atoms mostly perpendicular to c, with 39% of its kinetic energy on Ba, 37% on Te and 20% on Zn. Under 40 cm⁻¹ the fit can be off by tens of cm⁻¹, and can hide a weak instability. A mode can be low because its atoms are heavy, so these shares needn't show which atom is held most loosely.", "A separate calculation of its harmonic spectrum, by frozen waves, found no imaginary mode at its own wavevectors."]}, "run_times": {"this_property": ["Drawing of randomly displaced supercells: 1 s on 4 vCPUs (AMD EPYC).", "r²SCAN+rVV10 single point, 108 runs: from 10 s (24 atoms, 4 k-points) to 23 s (40 atoms, 4 k-points) on 4 vCPUs (AMD EPYC), summing to 30 min.", "r²SCAN+rVV10 single point, 4 runs: from 10 s (40 atoms, 8 k-points) to 11 s (24 atoms, 16 k-points) on 16 vCPUs (AMD EPYC), summing to 43 s.", "r²SCAN DFPT permittivity and Born charges with their ground state (8 atoms, 147 k-points, 243-point k-mesh for the density and further k-points of its own for the field's response): 35 s on 16 vCPUs (AMD EPYC).", "phono3py and FourPhonon, phonon Boltzmann transport with three-phonon scattering and randomly sampled four-phonon processes, after a fit of force constants to given forces (8 atoms, 1,445 three-phonon q-points): 3.7 min on 16 vCPUs (AMD EPYC).", "Together these used 3.3 vCPU-hours."]}}